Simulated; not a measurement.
{"formula": "Ba5Co5O13Cl", "space_group": "C2/m", "property": "effective masses", "method": {"name": "r²SCAN+U without spin–orbit coupling or phonons, as the bare bands' conductivity masses, averaged over each edge's carriers at 300 K", "program": "The DFT code and BoltzTraP2 26.3.1"}, "notes": ["A carrier's mass is the harmonic mean over directions.", "The distance to the next band is the least at one k-point, among the states within 0.1 eV of the edge.", "A density-of-states mass is that of one band with both spins which would hold as many carriers.", "The moments are held in their order, which a real crystal may have lost at 300 K. Another order, even of nearly the same energy, can halve or double a heavy mass.", "Values are capped at 50 mₑ. A heavier mass is only rough, and the interpolation's noise can make it far too light.", "These masses can depend strongly on the U, and with the same U two codes differed by a quarter in one of our tests. Real carriers in such a crystal may hop as small polarons, which are left out.", "Coordinates of k are in the reciprocal axes of the conventional cell.", "The remaining notes are on the crystal's structure and ground state.", "In our tests on oxides, the gap in r²SCAN with a U missed measured ones by 0.5 eV on average, and was about as often too wide as too narrow.", "r²SCAN+U can choose the wrong magnetic order, or give one to a crystal that really has none.", "With a U, an order of the d orbitals can distort a crystal far more than it really does."], "caution": "Some of these results are doubtful; see the notes after them.", "structure": {"cell": {"a": 9.899, "b": 5.669, "c": 24.381, "beta": 90.15}, "sites": [["Ba", "4i", 0.0012, 0, 0.2431], ["Ba", "4i", 0.3323, 0, 0.4605], ["Ba", "4i", 0.3326, 0, 0.0392], ["Ba", "4i", 0.3335, 0, 0.6282], ["Ba", "4i", 0.3334, 0, 0.8731], ["Co", "2a", 0, 0, 0], ["Co", "2c", 0, 0, 0.5], ["Co", "4i", 0.0015, 0, 0.8975], ["Co", "4i", 0.0015, 0, 0.6022], ["Co", "4i", 0.3329, 0, 0.1755], ["Co", "4i", 0.334, 0, 0.3244], ["Cl", "4i", 0.3341, 0, 0.7496], ["O", "4i", 0.1474, 0, 0.5504], ["O", "4i", 0.1476, 0, 0.95], ["O", "4i", 0.1626, 0, 0.1486], ["O", "4i", 0.1696, 0, 0.3555], ["O", "4i", 0.3263, 0, 0.2525], ["O", "8j", 0.071, 0.2189, 0.0491], ["O", "8j", 0.0705, 0.2186, 0.4509], ["O", "8j", 0.0737, 0.2407, 0.8489], ["O", "8j", 0.0773, 0.2438, 0.6496]], "relaxed_in": "r²SCAN+U (U = 2.3 eV on Co)", "starting_structure": "a measured one from the Crystallography Open Database"}, "values": {"electron_mass_mₑ": 11, "electron_masses_by_direction_mₑ": {"along a": 7.3, "along b": 7.8, "along c": "over 50"}, "electron_density_of_states_mass_mₑ": 5.9, "effective_density_of_conduction_states_at_300_K_per_cm3": 3.6e+20, "conduction_bottom_at": "near k = (1, 0.32, −0.5)", "distance_to_the_next_conduction_band_of_its_spin_eV": 0.0, "distance_to_the_conduction_bottom_of_the_other_spin_eV": 0.29, "hole_mass_mₑ": 19, "hole_masses_by_direction_mₑ": {"along b": 9.5, "along a": 18, "along c": "over 50"}, "hole_density_of_states_mass_mₑ": 5.7, "effective_density_of_valence_states_at_300_K_per_cm3": 3.4e+20, "valence_top_at": "zone-boundary point k = (1, 0, 0)", "distance_to_the_next_valence_band_of_its_spin_eV": 0.0, "distance_to_the_valence_top_of_the_other_spin_eV": 0.18}, "ground_state": {"method": "r²SCAN+U", "program": "dft", "energy_above_hull_meV_per_atom": 4, "magnetic_order": "ferrimagnetic", "kind_of_order_is_decided_in_this_method": false}, "notes_on_the_results": {"notes": ["Electrons, whose edge lies at a point near k = (1, 0.32, −0.5): 7.33 mₑ along a, 7.76 along b and 56000 along c, with a harmonic mean of 11.3. Their density-of-states mass, that of one band with both spins which would hold as many carriers as all their valleys do, is 5.88 mₑ. At the edge's own wavevector, the next band of its spin lies 0.01 eV higher. Among the states within 0.1 eV of the edge, that vertical distance falls to zero. The other spin's edge lies about 0.29 eV higher.", "Holes, whose edge lies at the zone-boundary point k = (1, 0, 0): 9.52 mₑ along b, 18.1 along a and 47000 along c, with a harmonic mean of 18.7. Their density-of-states mass, that of one band with both spins which would hold as many carriers as all their valleys do, is 5.65 mₑ. At the edge's own wavevector, the next band of its spin lies 0.01 eV lower. Among the states within 0.1 eV of the edge, that vertical distance falls to zero. The other spin's edge lies about 0.18 eV lower.", "The gap of these bands, 0.31 eV, is well under HSE06's, 1.33, but HSE06 can overstate the gaps of such compounds, so either may be the nearer.", "The real crystal may be a metal, without these band edges.", "The remaining notes are on the crystal's structure and ground state.", "The crystal's relaxation began in space group P6_3/mmc with 48 atoms in the primitive cell, and didn't keep that symmetry.", "One structure of this formula that might lie lower, Ba₅Co₅O₁₃Cl (from the Materials Project, space group P6_3/mmc, with 48 atoms in its primitive cell), went uncalculated, so the energy above the hull may be too low.", "The magnetic order is undecided, since a search that included doubled cells couldn't be completed, and an order in one may lie lower. Within the cell too, the lowest states are too close to rank with confidence.", "Against the structure on which the magnetic orders were first compared, the lowest one's relaxation shifts atoms by up to 0.17 Å."], "on_the_method": {"known_error": "We have no test on magnets or on bands as narrow as its electrons' and holes', whose masses depend strongly on the functional and the U, and whose real carriers often hop as small polarons."}}, "run_times": {"this_property": ["r²SCAN+U single point with band energies, 7 runs (48 atoms, 60 k-points, spin-polarised): from 55 s (bands at 1 k-point) to 4.4 min (bands at 160 k-points) on 16 vCPUs (AMD EPYC), summing to 20 min.", "BoltzTraP2, band interpolation and Boltzmann transport (48 atoms, 13 bands, 117 irreducible k-points): 4 s on 4 vCPUs (Intel Xeon).", "Together these used 5.4 vCPU-hours."]}}